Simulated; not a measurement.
{"formula": "Na2P2S6", "space_group": "P2_1/m", "property": "spin–orbit splittings at the band edges", "method": {"name": "r²SCAN with spin–orbit coupling", "program": "dft", "known_error": "In our tests on 11 semiconductors with no atom heavier than tellurium, r²SCAN's split-off energies were typically 5% under the measured ones (in Carrier and Wei, arXiv:cond-mat/0403409), while its gaps are usually too narrow, and its spin splittings have had only one test against measurement (Sakano et al., arXiv:1205.3005)."}, "notes": ["The bands, and so the gap, were made self-consistent with spin–orbit coupling, with no atom moved.", "The crystal has an inversion, which with time reversal keeps every level twofold, so no band's spins are split.", "Coordinates of k are in the reciprocal axes of the conventional cell.", "The remaining notes are on the crystal's structure and ground state.", "The gap in r²SCAN is typically 20 to 30% too narrow, by our tests."], "values": {"r²SCAN_gap_without_the_coupling_eV": 2.39, "r²SCAN_gap_with_the_coupling_eV": 2.38, "valence_top_at": "zone-boundary point k = (0, 0, 0.5)", "conduction_bottom_at": "near k = (0.42, 0, 0.42)", "valence_spin_splitting_meV": 0, "valence_spin_splitting_coefficient_α_eV_Å": 0, "conduction_spin_splitting_meV": 0, "conduction_spin_splitting_coefficient_α_eV_Å": 0}, "structure": {"cell": {"a": 6.742, "b": 7.89, "c": 9.062, "beta": 91.44}, "sites": [["Na", "4f", 0.1949, 0.0155, 0.3011], ["P", "2e", 0.7155, 0.25, 0.3754], ["P", "2e", 0.8344, 0.25, 0.0688], ["S", "2e", 0.1277, 0.25, 0.0571], ["S", "2e", 0.4578, 0.25, 0.4754], ["S", "2e", 0.6695, 0.25, 0.8871], ["S", "2e", 0.9554, 0.25, 0.5095], ["S", "4f", 0.2639, 0.5529, 0.7836]], "relaxed_in": "r²SCAN", "starting_structure": "a calculated one from the Materials Project"}, "ground_state": {"method": "r²SCAN", "program": "dft", "energy_above_hull_meV_per_atom": 0, "magnetic_order": "none"}, "notes_on_the_results": {"notes": ["Without the coupling, neither edge is a threefold level that lies clear of the other bands, so no split-off energy is given."]}, "run_times": {"this_property": ["r²SCAN+SOC single point with band energies (20 atoms, 24 k-points, with a search for the band edges over many further k-points): 27 s on 16 vCPUs (AMD EPYC)."]}}